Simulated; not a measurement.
{"formula": "SrCo4As12", "space_group": "Im-3", "property": "magnetic ground state among collinear orders", "method": {"name": "r²SCAN", "program": "dft", "known_error": "On metals of V to Ni other than oxides and halides in our tests, it told rightly whether a magnet has a net moment or is an antiferromagnet in 82 of 96, made strong magnets' net moments 14% too large on average, and gave moments to 13 of 22 that have no magnetic order. Its competing phases and elements may have used any of our builds. Put on one zero, their energies agreed within 0.13 meV per atom in nine of ten, but about one magnetic run in fifty ended in another state."}, "notes": ["The moments are spins alone, and a site's is that within a sphere whose radius is about 0.4 of its atom's shortest bond.", "The polarisation is averaged over about 0.1 eV.", "r²SCAN puts the magnetic metals Cr, Fe and Co too low in energy beside many of their compounds, so one that has been made can seem unstable, most of all where that element is among its competing phases.", "r²SCAN can give a metal moments that are too large, or that the real one lacks, and can choose the wrong order."], "caution": "Some of these results are doubtful; see the notes after them.", "values": {"magnetic_order": "ferromagnetic", "kind_of_order_is_decided_in_this_method": true, "net_moment_μB_per_formula_unit": 2.0, "magnetisation_T": 0.08, "site_moments_μB": {"Co": 0.54}, "spin_polarisation_at_fermi_level_percent": 100, "whole_band_gap_of_the_insulating_spin_eV": 0.6, "list_of_orders": [{"order": "parallel spins", "energy_meV_per_magnetic_atom": 0}, {"order": "spins opposed in none of the Co–Co pairs at 4.17 Å and half at 5.89 Å (0.3 μB on only half of the Co)", "energy_meV_per_magnetic_atom": 24}, {"order": "no moments", "energy_meV_per_magnetic_atom": 25}, {"order": "spins opposed in 1/3 of the Co–Co pairs at 4.17 Å and 2/3 at 5.89 Å (0.3 μB on Co)", "energy_meV_per_magnetic_atom": 27}]}, "structure": {"cell": {"a": 8.336}, "sites": [["Sr", "2a", 0, 0, 0], ["Co", "8c", 0.25, 0.25, 0.25], ["As", "24g", 0, 0.1537, 0.347]], "relaxed_in": "r²SCAN", "starting_structure": "a calculated one from the Alexandria database"}, "ground_state": {"method": "r²SCAN", "program": "dft", "energy_above_hull_meV_per_atom": 51}, "notes_on_the_results": {"notes": ["By their coarse meshes of k-points, the list's energies can be several meV off.", "This is the lowest state found from six collinear starts. The list's distances and energies, per Co, are from rougher runs with fewer k-points, on the structure relaxed from parallel spins. With the two compared states relaxed and with the full k-points, the best other state lies 25 meV per Co higher.", "It is a half-metal, with its gap in the minority spin."]}}